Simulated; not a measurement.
{"title": "The residual resistivity of Al (fcc) with H between the sites, 5.8 for each 100 of all its sites", "composition, at.%": {"Al": 94.5, "H": 5.5}, "the perfect crystal": "Al (fcc), Fm-3m (225)", "series": ["The residual resistivity of Al (fcc) with H between the sites", "The residual resistivity of Al (fcc) with defects, about 6 for each 100 of all the crystal's sites", "The residual resistivity of conductors with H between the sites, about 6 for each 100 of all the crystal's sites"], "method": "The Kubo–Greenwood formula, summed by our own script on the levels and velocities of plane-wave PAW DFT in VASP 6.6.1, in r²SCAN, PBEsol and LDA, all on structures that PBEsol relaxed at 400 eV on 2×2×2 k-points. Each method has one self-consistent run on each cell, on 8 other inequivalent k-points, at 400 eV, with a Gaussian smearing of 0.1 eV and the PBE PAW datasets H and Al. The runs have no spin, and no moments were tried. A periodic cell conducts perfectly by itself, so each one's conductivity, as a mean over directions, was summed with an added scattering rate η of 0.1 to 0.5 eV (a Lorentzian's half width), and fitted to 1/(ρ + aη) + cη. The result is the cells' mean ρ, and the extrapolation is our own. The atoms are at rest, so it leaves out phonons, as well as grain boundaries, surfaces, spin–orbit coupling and localisation beyond the cell.", "structures found by": "Three supercells of different shapes each had 208 Al sites. In each, 12 H atoms were put at random, but at least 2.1 Å apart, on images of one place. That place is the lowest that the learned potential PET-MAD found for a lone one, by relaxing it from 3 holes and points between neighbours. Each cell was shaken and relaxed on PET-MAD, and PBEsol then relaxed its atoms and its cell. The disorder is frozen in, and wasn't annealed. We didn't calculate whether the crystal would hold so much, or would hold it in this form, so a real film may instead have other defects, clusters or a second phase.", "our tests": "We compared about 680 of our results with about 3 defects for each 100 sites, in PBEsol, with the dilute limit by another method and program, which they needn't match exactly. In hosts with ample carriers, about 530 defects with no spin gave a median of 0.99 times that limit, with four fifths between 0.78 and 1.22 times, and all between 0.3 and 2.5. Another 70 weak scatterers, whose limit is under 5 µΩ·cm, gave 0.8 to 2.3 times, and 34 that were run with spin 0.2 to 1.9. In semimetals and other hosts with few carriers, 46 gave 0.1 to 3.3 times. That leaves out the cases that we call unresolved and ten whose guests lay in another place, and no larger amount was compared. The functionals share these errors, so their spread is no bound on them.", "lab check": "This method narrowly passed its lab check on crystals. r²SCAN (or PBEsol, for three with moments) was off by a factor of 1.32 on average, where our limit for passing is 1.35, against the measured residual resistivities of 21 crystals with 2 to 26% of vacancies or solutes. It gave 0.6 to 1.3 times the measured value, but 3.5 times for one nitride whose perfect crystal is unstable. It put in the right order all ten pairs that differ only in amount, and whose measured values differ by over 20%. None had interstitials or exchanged atoms, and none was of NiAl, TiN, Ru, Mo, Rh or Ir.", "results": {"r²SCAN": {"the residual resistivity, in µΩ·cm": 4.8, "the same from each cell alone, µΩ·cm": [5.1, 4.6, 4.7], "the same from η of 0.2 to 0.6 eV, µΩ·cm": 5.4, "the same for the perfect crystal, which should give zero, µΩ·cm": 0.0, "states at the Fermi level, per eV and atom": 0.36, "the perfect crystal's states there": 0.41}, "PBEsol": {"the residual resistivity, in µΩ·cm": 4.2, "the same from each cell alone, µΩ·cm": [4.1, 4.2, 4.3], "the same from η of 0.2 to 0.6 eV, µΩ·cm": 4.6, "the same for the perfect crystal, which should give zero, µΩ·cm": 0.1, "states at the Fermi level, per eV and atom": 0.38, "the perfect crystal's states there": 0.43}, "LDA": {"the residual resistivity, in µΩ·cm": 4.1, "the same from each cell alone, µΩ·cm": [3.8, 4.2, 4.2], "the same from η of 0.2 to 0.6 eV, µΩ·cm": 4.5, "the same for the perfect crystal, which should give zero, µΩ·cm": 0.1, "states at the Fermi level, per eV and atom": 0.39, "the perfect crystal's states there": 0.42}}, "the methods' range, as % of their mean": 16, "the resistivity over the number of defects for each 100 of all the sites, µΩ·cm": {"r²SCAN": 0.83, "PBEsol": 0.73, "LDA": 0.71}, "each element's rough share of the states at the Fermi level within the atoms' spheres, in r²SCAN, %": {"Al": 99, "H": 1}, "the relaxed cells, in PBEsol": {"density, g/cm³": 2.73, "the perfect crystal's density, g/cm³": 2.76, "swelling over the perfect crystal with as many sites, % by volume (unsure by 0.5 points or more)": 1.4, "a guest's mean number of host atoms within 1.25 times its distance from the second nearest": {"Al": 4.0}, "the largest principal strain of any cell against the perfect crystal, at equal volumes, % (unsure by up to 2 points)": 0.5, "rms move of the atoms from their sites, Å": 0.07, "shortest and typical distance from an atom of the first element to the nearest of the second, Å": {"H–H": [2.74, 4.53], "H–Al": [1.83, 1.86], "Al–Al": [2.71, 2.79]}}, "the first cell": {"vectors, Å": [[4.035, -10.044, 10.07], [4.061, -8.107, -12.166], [14.122, 6.029, 0.004]], "atoms, Å": [["H", 11.1, -5.04, 0.98], ["H", 11.13, 1.02, 0.98], ["H", 11.08, -9.15, -7.1], ["H", 19.17, -7.07, -5.11], ["H", 11.12, -13.09, 0.96], ["H", 11.1, -3.04, -1.01], ["H", 9.14, -11.09, -7.12], ["H", 5.04, -9.06, 0.99], ["H", 11.09, -7.04, 2.98], ["H", 5.08, -3.02, -1.03], ["H", 17.18, -13.13, -1.07], ["H", 17.16, -3.02, 4.99], ["Al", 18.21, -4.06, -10.14], ["Al", 18.23, -6.1, -8.08], ["Al", 18.08, -8.15, -6.18], ["Al", 16.18, -12.13, -4.11], ["Al", 18.17, -10.07, -4.1], ["Al", 20.26, -8.14, -4.03], ["Al", 16.08, -14.17, -2.18], ["Al", 18.26, -12.06, -2.16], ["Al", 20.22, -10.11, -2.08], ["Al", 12.16, -6.04, -10.16], ["Al", 14.25, -4.16, -10.07], ["Al", 16.16, -2.08, -10.14], ["Al", 6.0, -1.98, 3.83], ["Al", 12.18, -8.01, -8.14], ["Al", 14.2, -6.09, -8.1], ["Al", 16.22, -4.06, -8.07], ["Al", 10.18, -12.18, -6.02], ["Al", 12.19, -10.18, -6.0], ["Al", 14.14, -8.1, -6.09], ["Al", 16.18, -6.09, -6.09], ["Al", 18.21, -4.07, -6.08], ["Al", 10.11, -14.17, -4.08], ["Al", 12.16, -12.15, -4.03], ["Al", 14.18, -10.11, -4.06], ["Al", 16.16, -8.09, -4.09], ["Al", 18.1, -6.01, -4.01], ["Al", 10.11, -16.18, -2.11], ["Al", 12.13, -14.14, -2.06], ["Al", 14.19, -12.11, -2.08], ["Al", 16.19, -10.11, -2.06], ["Al", 18.19, -8.09, -2.07], ["Al", 16.09, -12.04, 0.02], ["Al", 18.18, -10.11, -0.06], ["Al", 20.19, -8.09, -0.06], ["Al", 6.1, -8.1, -10.15], ["Al", 8.1, -6.08, -10.12], ["Al", 10.12, -4.06, -10.12], ["Al", 6.11, -10.09, -8.15], ["Al", 8.1, -8.09, -8.12], ["Al", 10.15, -6.09, -8.09], ["Al", 12.14, -4.07, -8.12], ["Al", 14.14, -2.06, -8.12], ["Al", 16.16, -0.05, -8.13], ["Al", 6.18, -12.04, -6.19], ["Al", 8.04, -10.0, -6.05], ["Al", 10.03, -8.03, -6.02], ["Al", 12.14, -6.08, -6.09], ["Al", 14.15, -4.06, -6.1], ["Al", 16.18, -2.04, -6.11], ["Al", 8.09, -12.12, -4.11], ["Al", 10.11, -10.11, -4.1], ["Al", 12.12, -8.09, -4.09], ["Al", 14.14, -6.07, -4.08], ["Al", 16.15, -4.04, -4.09], ["Al", 8.1, -14.15, -2.09], ["Al", 10.12, -12.13, -2.07], ["Al", 12.14, -10.07, -2.09], ["Al", 14.14, -8.07, -2.07], ["Al", 16.15, -6.07, -2.05], ["Al", 18.15, -4.03, -2.03], ["Al", 8.08, -16.16, -0.07], ["Al", 10.05, -14.2, -0.12], ["Al", 12.2, -12.03, -0.12], ["Al", 14.13, -10.04, -0.04], ["Al", 16.18, -8.1, -0.05], ["Al", 18.17, -6.07, -0.04], ["Al", 14.11, -12.1, 1.99], ["Al", 16.16, -10.08, 2.0], ["Al", 18.17, -8.08, 1.96], ["Al", 4.07, -8.08, -8.12], ["Al", 6.08, -6.06, -8.12], ["Al", 8.17, -4.13, -8.04], ["Al", 6.04, -8.07, -6.1], ["Al", 8.07, -6.08, -6.07], ["Al", 10.13, -4.07, -6.06], ["Al", 12.13, -2.06, -6.09], ["Al", 14.15, -0.03, -6.1], ["Al", 6.04, -10.1, -4.07], ["Al", 8.04, -8.08, -4.04], ["Al", 10.09, -6.08, -4.07], ["Al", 12.13, -4.06, -4.06], ["Al", 14.16, -2.03, -4.12], ["Al", 16.17, -0.01, -4.09], ["Al", 6.07, -12.14, -2.1], ["Al", 8.09, -10.13, -2.1], ["Al", 10.09, -8.12, -2.09], ["Al", 12.11, -6.06, -2.05], ["Al", 14.17, -4.05, -2.09], ["Al", 16.14, -2.02, -2.08], ["Al", 8.11, -12.14, -0.06], ["Al", 10.09, -10.12, -0.08], ["Al", 12.1, -8.06, -0.03], ["Al", 14.18, -6.1, -0.06], ["Al", 16.16, -4.06, -0.03], ["Al", 8.09, -14.1, 1.95], ["Al", 10.02, -12.01, 2.03], ["Al", 12.09, -10.08, 1.97], ["Al", 14.14, -8.12, 2.0], ["Al", 16.12, -6.12, 1.97], ["Al", 18.07, -4.12, 2.06], ["Al", 14.15, -10.12, 4.02], ["Al", 16.15, -8.07, 4.01], ["Al", 18.15, -6.07, 4.02], ["Al", 4.05, -6.05, -6.11], ["Al", 6.06, -4.04, -6.11], ["Al", 8.06, -2.05, -6.08], ["Al", 4.04, -8.07, -4.09], ["Al", 6.04, -6.08, -4.11], ["Al", 8.08, -4.06, -4.11], ["Al", 10.11, -2.06, -4.05], ["Al", 12.14, -0.01, -4.08], ["Al", 14.14, 1.99, -4.06], ["Al", 6.02, -8.08, -2.06], ["Al", 8.04, -6.11, -2.08], ["Al", 10.03, -4.13, -2.11], ["Al", 12.21, -1.99, -2.16], ["Al", 14.17, 0.0, -2.09], ["Al", 6.11, -10.16, -0.12], ["Al", 8.02, -8.11, -0.08], ["Al", 10.02, -6.13, -0.11], ["Al", 12.3, -4.05, -0.06], ["Al", 14.18, -2.04, -0.05], ["Al", 16.1, -0.01, -0.03], ["Al", 6.04, -12.08, 1.96], ["Al", 8.02, -10.07, 1.96], ["Al", 10.01, -8.13, 1.89], ["Al", 12.3, -6.07, 1.98], ["Al", 14.15, -4.05, 1.98], ["Al", 16.16, -2.05, 2.0], ["Al", 8.05, -12.06, 4.0], ["Al", 10.08, -10.04, 4.01], ["Al", 12.17, -8.16, 4.08], ["Al", 14.12, -6.1, 4.05], ["Al", 16.05, -4.13, 3.98], ["Al", 14.15, -8.08, 6.06], ["Al", 16.15, -6.04, 6.04], ["Al", 18.22, -4.1, 6.08], ["Al", 6.06, -14.09, 3.97], ["Al", 4.05, -4.03, -4.07], ["Al", 6.05, -2.03, -4.05], ["Al", 8.09, -0.08, -4.02], ["Al", 4.04, -6.02, -2.08], ["Al", 6.13, -4.11, -2.12], ["Al", 8.09, -2.05, -2.01], ["Al", 10.12, -0.04, -2.01], ["Al", 12.11, 1.99, -2.01], ["Al", 14.13, 3.98, -2.0], ["Al", 3.96, -7.99, -0.11], ["Al", 6.05, -6.05, -0.06], ["Al", 8.09, -4.03, -0.03], ["Al", 10.02, -1.94, 0.07], ["Al", 12.19, -0.11, -0.1], ["Al", 14.11, 1.99, -0.01], ["Al", 6.15, -7.95, 2.02], ["Al", 8.11, -5.99, 1.99], ["Al", 10.01, -3.94, 2.08], ["Al", 12.1, -2.04, 1.98], ["Al", 14.11, -0.04, 2.01], ["Al", 6.03, -10.04, 3.99], ["Al", 8.1, -8.01, 4.01], ["Al", 10.01, -5.95, 4.08], ["Al", 12.09, -4.06, 4.0], ["Al", 14.11, -2.06, 3.99], ["Al", 16.12, -0.05, 4.03], ["Al", 6.05, -12.09, 6.0], ["Al", 8.06, -10.02, 5.99], ["Al", 10.09, -8.05, 6.01], ["Al", 12.1, -6.05, 6.02], ["Al", 14.12, -4.02, 6.03], ["Al", 16.06, -1.94, 6.1], ["Al", 12.08, -8.06, 8.0], ["Al", 14.12, -6.0, 8.03], ["Al", 16.17, -4.01, 8.02], ["Al", 2.04, -4.02, -2.04], ["Al", 3.98, -1.96, -2.11], ["Al", 6.05, -0.03, -2.03], ["Al", 3.96, -4.09, 0.02], ["Al", 6.14, -1.93, 0.06], ["Al", 8.09, 0.06, 0.0], ["Al", 10.02, 2.09, -0.08], ["Al", 12.1, 4.01, 0.01], ["Al", 4.03, -6.07, 1.95], ["Al", 6.04, -4.04, 1.96], ["Al", 8.06, -1.96, 2.05], ["Al", 10.05, -0.02, 2.09], ["Al", 12.22, 2.05, 2.11], ["Al", 4.13, -7.97, 3.93], ["Al", 6.08, -5.97, 4.03], ["Al", 8.02, -3.95, 4.07], ["Al", 10.06, -2.0, 4.09], ["Al", 12.08, -0.02, 4.01], ["Al", 6.04, -8.04, 6.01], ["Al", 8.06, -6.05, 6.08], ["Al", 10.09, -4.03, 6.09], ["Al", 12.08, -2.04, 6.04], ["Al", 6.06, -10.05, 8.05], ["Al", 8.07, -8.06, 8.05], ["Al", 10.07, -6.05, 8.04], ["Al", 2.02, -2.03, -0.02], ["Al", 4.04, -0.02, 0.0], ["Al", 6.03, 2.01, -0.01], ["Al", 1.97, -4.04, 2.01], ["Al", 4.0, -2.02, 1.96], ["Al", 6.07, 0.08, 2.02], ["Al", 3.98, -4.09, 3.92], ["Al", 4.02, -6.03, 6.03], ["Al", 4.05, -8.06, 8.03], ["Al", 14.12, 6.02, 0.0]]}, "run_times": ["relaxations with the learned potential PET-MAD, and not DFT, 5 runs (59 to 220 atoms): 22 to 49 s each on 4 vCPUs (AMD EPYC, Intel Xeon).", "PBEsol relaxation, in VASP, 4 runs (208 to 220 atoms): 243 to 822 s each on 32 vCPUs (AMD EPYC).", "r²SCAN single point with optical matrix elements, in VASP, 6 runs (208 to 220 atoms): 614 to 1,673 s each on 32 vCPUs (AMD EPYC, Intel Xeon).", "PBEsol single point with optical matrix elements, in VASP, 6 runs (208 to 220 atoms): 307 to 994 s each on 32 vCPUs (AMD EPYC, Intel Xeon).", "LDA single point with optical matrix elements, in VASP, 6 runs (208 to 220 atoms): 200 to 846 s each on 32 vCPUs (AMD EPYC, Intel Xeon)."]}